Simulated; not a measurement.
{"formula": "Ni3Si", "space_group": "Pm-3m", "property": "relaxed structure and ground state", "method": {"name": "LDA", "program": "dft", "in_general": "The crystal is relaxed with density functional theory in a plane-wave PAW code, using LDA, the local density approximation, with spin. DFT starts from a learned potential's guess (PET-MAD or PET-OMat) where that lies near the starting structure, and from the starting structure too where the guess goes far. A few collinear magnetic orders are tried wherever a moment survives, and the relaxation keeps the starting symmetry unless such an order lowers it. All this is at 0 K, for perfectly ordered crystals, without zero-point energy, spin–orbit coupling, a Hubbard U or long-range dispersion forces.", "caveats": ["Its PAW files were made for PBE, and in tests two programs' LDA formation energies typically differed by 0.01 eV per atom, and by 0.02 in oxides."]}, "structure": {"cell": {"a": 3.428}, "sites": [["Ni", "3c", 0, 0.5, 0.5], ["Si", "1a", 0, 0, 0]], "relaxed_in": "LDA", "starting_structure": "a calculated one from the Materials Project", "before_relaxation": {"space_group": "Pm-3m", "cell": {"a": 3.464}, "sites": [["Ni", "3c", 0, 0.5, 0.5], ["Si", "1a", 0, 0, 0]]}}, "values": {"volume_Å3_per_atom": 10.07, "density_g_per_cm3": 8.42, "formation_energy_eV_per_atom": -0.549, "band_gap_eV": 0.0, "magnetic_order": "none"}, "notes_on_the_results": {"notes": ["Relaxed Ni₃Si: space group Pm-3m, 4 atoms in the primitive cell, 10.07 Å³ per atom, 8.42 g/cm³", "Neighbours: Ni has 8 Ni at 2.42 Å and 4 Si at 2.42 Å [cuboctahedron]. Si has 12 Ni at 2.42 Å [cuboctahedron]. The shortest Si–Si distance is 3.43 Å.", "Formation energy: −0.549 eV per atom, from ferromagnetic fcc Ni (space group Fm-3m) and Si (space group Fd-3m).", "Magnetism: no moments. No lower state came from starting with parallel spins.", "Band gap (LDA): none, so it is a metal. The density of states at the Fermi level, averaged over about 0.1 eV, is 0.46 per eV per atom."]}, "run_times": {"this_calculation": ["LDA single point, 4 runs (4 atoms): from 2 s (864 k-points, light settings) to 4 s (864 k-points, spin-polarised, light settings) on 4 vCPUs, summing to 11 s.", "LDA relaxation, 2 runs (4 atoms): 6 s (11×11×11 k-mesh, 4 steps) and 10 s (5,324 k-points, 3 steps) on 4 vCPUs.", "LDA single point with band energies (4 atoms, 1,024 k-points, bands at 190 k-points): 3 s on 4 vCPUs (AMD EPYC).", "Together these used 2.0 vCPU-minutes."]}}